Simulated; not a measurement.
{"formula": "KCuPO4·H2O", "space_group": "P2_1/c", "property": "altermagnetism and spin splitting", "method": {"name": "r²SCAN+U (U = 3 eV on Cu)", "program": "dft", "known_error": "Its classing of a given order agreed with a second analysis for all 137 antiferromagnets in our tests, so it is as sure as the calculated order and structure."}, "notes": ["The remaining notes are on the crystal's structure and ground state.", "In our tests on ten oxides and oxychlorides of divalent Cu, the gap in r²SCAN with a U missed measured ones by 0.4 eV on average, and was from 1.0 too narrow to 0.4 too wide.", "r²SCAN+U can choose the wrong magnetic order, or give one to a crystal that really has none."], "values": {"is_altermagnet": false, "largest_spin_moment_within_a_sphere_μB": 0.7, "best_other_order_less_best_altermagnet_meV_per_magnetic_atom": -1.2}, "structure": {"cell": {"a": 10.51, "b": 6.793, "c": 6.693, "beta": 93.4}, "sites": [["K", "4e", 0.182, 0.0766, 0.4565], ["Cu", "4e", 0.4933, 0.2045, 0.721], ["H", "4e", 0.0884, 0.6202, 0.3362], ["H", "4e", 0.1015, 0.7205, 0.6685], ["P", "4e", 0.323, 0.5316, 0.4968], ["O", "4e", 0.0481, 0.6711, 0.2115], ["O", "4e", 0.1868, 0.5299, 0.5569], ["O", "4e", 0.3367, 0.1165, 0.8244], ["O", "4e", 0.3671, 0.7417, 0.4441], ["O", "4e", 0.417, 0.0348, 0.1788]], "relaxed_in": "r²SCAN+U (U = 3 eV on Cu)", "starting_structure": "a measured one from the Crystallography Open Database"}, "ground_state": {"method": "r²SCAN+U", "program": "dft", "energy_above_hull_meV_per_atom": 0, "magnetic_order": "antiferromagnetic"}, "notes_on_the_results": {"notes": ["In the calculated order, spins are parallel out to 3.40 Å, and opposed in all of the Cu–Cu pairs at 3.42 Å and in all at 4.07 Å. The real crystal's pattern can be another.", "It isn't an altermagnet, since an inversion takes one spin's atoms to the other's, which makes the two spins' bands the same at every k-point. Of the orders that were searched, the best altermagnet lies 1.2 meV per Cu higher. That compares the best order of each sort on the structure and k-points of the search's rougher runs, and so leaves out what each gains by relaxing."]}}